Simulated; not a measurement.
{"material": "amorphous SiO₂/largely crystalline HfO₂ with an oxide layer of 50% Ce and 50% In", "family": "dipole layers between amorphous silica and largely crystalline hafnia", "design": {"dopant": "Ce", "codopant": "In", "share": 50}, "added_cations_1e14_per_cm2": {"Ce": 3.63, "In": 3.63}, "method": "Learned potentials made this structure. NEP89 quenched the two films, and PET-MAD relaxed them, and then, with every mass set to 25 u, melted the middle of the stack at 5000 K, held it at 3200 K for 4.5 ps, cooled it to 1400 K in 9 ps and then to 100 K, and relaxed it. r²SCAN at 500 eV (PAW, Γ point, dipole correction) then relaxed it for up to 12 steps, towards 0.12 eV/Å. Atoms tagged 0 stayed where the potentials put them, and those tagged 2 moved as one body. The undoped stacks' and crystalline oxides' values were calculated beforehand in the DFT code, with the same PAW files. A threshold shift is the vacuum step of a blank, which is the same stack with a layer of HfO₂, less this stack's.", "check_against_measurements": "This method missed its check: for six elements, differences between mean shifts were 0.32 V off, where 0.25 was allowed and predicting no change gives 0.44. That supports a large change's direction, and not its size. The other quantities are unchecked. No measured shift was compared for Ce. No measured shift was compared for In.", "limits": "There is no silicon channel, gate metal or fixed charge, and the layer was put at the interface by hand. The potentials have no explicit long-range electrostatics. PET-MAD's energies favour large dipoles more than r²SCAN's do, so it probably exaggerates differences between layers. The slab's free faces can set its gap. The melt's height is fixed by an assumed volume for each oxide, which the added thickness mostly repeats.", "note": "This is one small glass. Its step scatters from glass to glass by 0.6 to 1.2 V, depending on the layer, so only the mean of many is a prediction. A state's shares are as the DFT code divides it among the atoms, and another division would give other shares.", "zero_of_the_shifts": "The blank only adds HfO₂ to HfO₂, which should shift nothing, yet its vacuum step lies 0.26 ± 0.05 V from that of the stack with no layer, for an unknown cause. So the zero of these shifts is unsure by about that much, and those from the blank were mostly more negative than the measured ones.", "threshold_shift_of_all_cells_V": {"mean": -0.339, "standard_error": 0.061, "cells": 121, "mean_from_the_stack_with_no_layer": -0.083}, "r2SCAN": {"vacuum_step_hafnia_less_silica_eV": -0.983, "slab_gap_eV": 1.406, "highest_filled_state_shares": {"O": 0.95, "Si": 0.0, "Hf": 0.05, "Ce": 0.0, "In": 0.0}, "lowest_empty_state_shares": {"O": 0.04, "Si": 0.0, "Hf": 0.0, "Ce": 0.96, "In": 0.0}, "threshold_shift_V": -0.561, "largest_force_left_eV_per_angstrom": 0.099, "dopants": {"Ce": {"effective_coordination_number": 5.35, "oxygen_bond_angstrom": 2.255, "share_of_its_oxygens_on_Si": 0.39, "share_of_its_oxygens_on_Hf": 0.7}, "In": {"effective_coordination_number": 4.67, "oxygen_bond_angstrom": 2.137, "share_of_its_oxygens_on_Si": 0.72, "share_of_its_oxygens_on_Hf": 0.56}}, "Si_O_Si_bridges": 35, "oxygens_on_one_Si": 26, "O_O_bonds": 0}, "structure_from_the_learned_potentials": {"cell_angstrom": [10.5, 10.5, 29.0], "elements": "O Si Si Si O O O Si O O O O O O O Si O O Si Si O O Si O O Si O O Si O Si O Si O Si O O O Si O O O O O Si Si O O O Si O O O O Si O O Si O O O O O Si O Si O Si Si Si O O O O O Hf O Hf O O Hf Hf Hf Hf Hf O O O Hf O O O O Hf O Hf O O O O O O O O O O O O O Hf O Hf Hf O Hf Hf O O O O Hf Hf O O O Hf O O Hf O Hf Hf Hf O O O Hf O O O O Hf O O Ce In O O Ce O O Ce O O In O In In Ce O O O O O O O", "tags": "1110101001101010110001001000111010000111111011110110101010000101001110101111211111112121212222212212122212221221222111112111222111222211221221211111111111111111111111", "positions_angstrom": [[2.341, 0.336, 13.951], [6.773, 9.624, 10.286], [0.177, 8.768, 16.853], [6.634, 8.382, 7.33], [10.156, 2.268, 18.385], [3.826, 2.789, 8.645], [8.022, 0.14, 10.675], [9.465, 2.589, 8.097], [0.504, 2.255, 7.634], [9.008, 5.234, 12.997], [10.41, 5.41, 10.262], [0.215, 10.23, 7.591], [4.035, 7.96, 11.728], [9.564, 5.928, 5.91], [5.363, 10.436, 10.366], [0.152, 10.073, 5.956], [8.766, 2.589, 12.141], [6.703, 8.482, 11.442], [8.408, 1.641, 5.661], [4.251, 2.934, 7.105], [5.741, 6.997, 7.332], [3.757, 2.675, 14.55], [5.97, 5.375, 7.252], [7.142, 5.053, 6.189], [7.379, 4.483, 11.108], [5.689, 0.572, 5.923], [8.088, 7.968, 6.786], [10.138, 7.206, 8.221], [8.076, 1.776, 10.859], [10.058, 7.934, 10.738], [6.895, 5.538, 10.02], [8.391, 1.663, 7.295], [2.853, 2.491, 9.933], [6.766, 9.087, 8.772], [2.854, 0.858, 5.968], [1.548, 0.157, 5.296], [4.211, 0.313, 5.253], [1.682, 1.304, 9.709], [8.003, 4.043, 12.53], [6.042, 6.571, 13.135], [5.586, 6.3, 10.562], [5.218, 9.28, 16.559], [2.143, 3.796, 10.53], [4.683, 4.481, 6.806], [0.098, 8.209, 12.237], [5.182, 8.15, 15.371], [3.914, 8.526, 14.409], [9.021, 2.319, 9.642], [3.076, 2.492, 6.043], [10.056, 5.156, 16.08], [8.08, 6.571, 9.658], [6.43, 4.784, 8.688], [6.841, 3.762, 13.632], [9.149, 4.119, 7.701], [5.526, 7.381, 11.769], [2.651, 0.53, 7.579], [1.294, 8.408, 15.772], [9.586, 7.378, 6.687], [9.504, 0.503, 5.262], [8.792, 3.213, 5.262], [6.974, 1.133, 5.072], [3.814, 1.932, 11.112], [6.045, 9.573, 6.417], [5.173, 1.146, 11.424], [5.433, 1.809, 6.959], [8.686, 4.574, 6.207], [0.987, 9.565, 12.226], [8.823, 1.456, 18.943], [9.695, 6.738, 9.706], [1.196, 0.878, 8.212], [4.795, 6.645, 15.845], [10.424, 8.464, 5.79], [4.835, 7.567, 20.323], [3.129, 0.466, 16.549], [5.466, 4.012, 15.846], [7.417, 9.964, 16.374], [10.206, 1.28, 22.113], [1.983, 3.364, 15.11], [2.295, 3.162, 17.308], [8.733, 5.13, 19.842], [5.6, 5.383, 17.27], [10.483, 4.091, 19.624], [8.477, 6.516, 18.155], [6.556, 8.448, 19.732], [6.706, 5.059, 23.501], [1.329, 2.653, 20.299], [4.958, 9.011, 23.866], [4.097, 5.288, 18.698], [4.958, 7.643, 22.395], [9.247, 3.848, 15.567], [3.202, 3.809, 21.915], [6.706, 6.527, 22.107], [10.21, 3.808, 21.918], [10.206, 5.058, 23.504], [3.204, 1.28, 22.11], [10.255, 8.946, 19.777], [4.953, 3.762, 23.866], [1.459, 9.008, 23.867], [1.385, 7.85, 20.311], [10.205, 6.528, 22.111], [10.167, 7.75, 18.047], [1.458, 3.761, 23.878], [1.455, 0.951, 23.928], [8.456, 0.954, 23.927], [3.145, 8.127, 18.222], [8.453, 6.206, 23.925], [6.713, 3.807, 21.918], [4.957, 0.952, 23.92], [5.163, 2.92, 20.263], [4.957, 2.393, 22.394], [6.714, 9.056, 21.912], [3.93, 9.923, 18.125], [1.456, 7.643, 22.393], [1.455, 6.204, 23.925], [8.457, 7.645, 22.393], [4.15, 0.805, 14.841], [0.706, 9.903, 17.977], [7.491, 8.496, 17.878], [8.592, 0.965, 14.798], [7.916, 1.085, 17.639], [10.206, 10.305, 23.498], [3.033, 6.806, 19.631], [9.166, 0.102, 19.72], [6.6, 6.181, 19.076], [3.208, 6.528, 22.111], [6.709, 10.308, 23.497], [10.208, 9.057, 21.911], [5.598, 10.032, 19.166], [1.462, 1.356, 17.601], [1.123, 5.174, 15.591], [1.456, 2.396, 22.402], [8.458, 2.397, 22.4], [3.205, 10.304, 23.497], [8.461, 3.762, 23.877], [8.285, 2.542, 20.087], [1.64, 5.183, 19.658], [3.205, 5.057, 23.502], [6.71, 1.279, 22.108], [4.907, 0.44, 12.873], [4.958, 6.205, 23.928], [8.46, 9.011, 23.868], [6.902, 4.177, 19.871], [3.206, 9.056, 21.91], [6.778, 8.42, 14.947], [7.39, 2.806, 15.865], [8.18, 7.011, 14.089], [9.526, 6.621, 15.642], [0.95, 3.133, 13.403], [10.445, 0.372, 14.178], [6.482, 2.08, 11.167], [1.058, 6.976, 12.8], [0.887, 4.684, 12.01], [9.995, 5.073, 17.725], [8.555, 7.862, 20.201], [2.194, 6.938, 14.674], [9.392, 8.534, 13.278], [5.028, 4.832, 13.996], [3.083, 9.507, 12.569], [3.244, 3.306, 19.487], [9.426, 9.467, 16.081], [6.107, 0.983, 15.629], [0.842, 1.698, 15.687], [2.92, 0.967, 18.99], [7.386, 5.916, 16.622], [3.004, 5.16, 13.887], [6.676, 3.669, 18.0]]}, "structure_after_r2SCAN": {"cell_angstrom": [10.5, 10.5, 29.0], "elements": "O Si Si Si O O O Si O O O O O O O Si O O Si Si O O Si O O Si O O Si O Si O Si O Si O O O Si O O O O O Si Si O O O Si O O O O Si O O Si O O O O O Si O Si O Si Si Si O O O O O Hf O Hf O O Hf Hf Hf Hf Hf O O O Hf O O O O Hf O Hf O O O O O O O O O O O O O Hf O Hf Hf O Hf Hf O O O O Hf Hf O O O Hf O O Hf O Hf Hf Hf O O O Hf O O O O Hf O O Ce In O O Ce O O Ce O O In O In In Ce O O O O O O O", "tags": "1110101001101010110001001000111010000111111011110110101010000101001110101111211111112121212222212212122212221221222111112111222111222211221221211111111111111111111111", "positions_angstrom": [[2.503, 0.613, 13.863], [6.745, 9.632, 10.274], [0.631, 8.989, 16.733], [6.634, 8.382, 7.33], [10.501, 2.567, 18.277], [3.826, 2.789, 8.645], [8.008, 0.131, 10.655], [9.465, 2.589, 8.097], [0.504, 2.255, 7.634], [9.216, 5.149, 12.961], [10.406, 5.399, 10.26], [0.215, 10.23, 7.591], [4.088, 7.874, 12.048], [9.564, 5.928, 5.91], [5.343, 10.467, 10.284], [0.152, 10.073, 5.956], [8.819, 2.511, 12.105], [6.665, 8.522, 11.444], [8.408, 1.641, 5.661], [4.251, 2.934, 7.105], [5.741, 6.997, 7.332], [4.091, 2.797, 14.344], [5.97, 5.375, 7.252], [7.142, 5.053, 6.189], [7.499, 4.49, 11.088], [5.689, 0.572, 5.923], [8.088, 7.968, 6.786], [10.138, 7.206, 8.221], [8.097, 1.759, 10.807], [10.233, 7.934, 10.73], [6.935, 5.542, 10.025], [8.391, 1.663, 7.295], [2.839, 2.505, 9.914], [6.766, 9.087, 8.772], [2.854, 0.858, 5.968], [1.548, 0.157, 5.296], [4.211, 0.313, 5.253], [1.681, 1.303, 9.711], [8.166, 4.017, 12.481], [6.223, 6.554, 13.185], [5.629, 6.272, 10.65], [5.651, 9.518, 16.663], [2.129, 3.81, 10.5], [4.683, 4.481, 6.806], [0.185, 8.194, 12.278], [5.474, 8.518, 15.384], [4.363, 9.237, 14.454], [9.08, 2.3, 9.636], [3.076, 2.492, 6.043], [10.35, 5.24, 16.009], [8.105, 6.611, 9.697], [6.43, 4.784, 8.688], [7.03, 3.743, 13.605], [9.149, 4.119, 7.701], [5.604, 7.358, 11.87], [2.651, 0.53, 7.579], [1.763, 8.442, 15.744], [9.586, 7.378, 6.687], [9.504, 0.503, 5.262], [8.792, 3.213, 5.262], [6.974, 1.133, 5.072], [3.823, 1.972, 11.077], [6.045, 9.573, 6.417], [5.217, 1.225, 11.299], [5.433, 1.809, 6.959], [8.686, 4.574, 6.207], [1.098, 9.549, 12.358], [9.162, 1.779, 18.825], [9.734, 6.762, 9.724], [1.196, 0.878, 8.212], [4.855, 7.048, 15.739], [10.424, 8.464, 5.79], [5.245, 7.882, 20.198], [3.481, 0.729, 16.5], [5.62, 4.311, 15.811], [7.874, 10.213, 16.186], [10.593, 1.653, 21.979], [2.32, 3.416, 15.006], [2.674, 3.396, 17.14], [9.078, 5.514, 19.692], [5.83, 5.78, 17.08], [10.831, 4.437, 19.535], [8.834, 6.832, 17.84], [6.973, 8.755, 19.581], [7.093, 5.432, 23.367], [1.692, 2.972, 20.132], [5.344, 9.384, 23.732], [4.455, 5.618, 18.592], [5.344, 8.016, 22.261], [9.438, 4.011, 15.516], [3.589, 4.182, 21.781], [7.093, 6.9, 21.973], [10.596, 4.181, 21.784], [10.592, 5.43, 23.37], [3.591, 1.652, 21.976], [10.614, 9.245, 19.645], [5.34, 4.135, 23.732], [1.846, 9.381, 23.733], [1.762, 8.194, 20.189], [10.592, 6.9, 21.977], [10.561, 7.996, 17.929], [1.845, 4.134, 23.744], [1.842, 1.323, 23.794], [8.843, 1.327, 23.793], [3.529, 8.463, 18.169], [8.839, 6.579, 23.791], [7.1, 4.179, 21.784], [5.344, 1.325, 23.786], [5.552, 3.299, 20.111], [5.343, 2.766, 22.26], [7.1, 9.429, 21.778], [4.335, 10.246, 18.118], [1.842, 8.015, 22.258], [1.842, 6.577, 23.791], [8.844, 8.018, 22.259], [4.481, 0.877, 14.781], [1.133, 10.145, 17.845], [8.009, 8.819, 17.731], [8.818, 1.142, 14.803], [8.227, 1.384, 17.538], [10.593, 10.678, 23.364], [3.413, 7.139, 19.558], [9.561, 0.432, 19.588], [6.972, 6.581, 18.8], [3.595, 6.901, 21.977], [7.095, 10.681, 23.363], [10.595, 9.43, 21.777], [6.022, 10.372, 19.13], [1.802, 1.635, 17.614], [1.361, 5.191, 15.425], [1.842, 2.768, 22.268], [8.845, 2.77, 22.266], [3.592, 10.677, 23.363], [8.848, 4.135, 23.742], [8.622, 2.897, 19.936], [1.996, 5.512, 19.539], [3.592, 5.43, 23.368], [7.096, 1.652, 21.973], [5.084, 0.57, 12.762], [5.345, 6.578, 23.794], [8.846, 9.384, 23.734], [7.276, 4.583, 19.726], [3.592, 9.429, 21.776], [7.042, 8.705, 14.864], [7.57, 3.005, 15.862], [8.262, 7.003, 14.211], [9.826, 6.738, 15.687], [1.1, 3.097, 13.378], [10.758, 0.812, 14.03], [6.513, 2.153, 10.978], [1.17, 6.96, 12.812], [0.947, 4.754, 11.999], [10.337, 5.25, 17.631], [8.934, 8.203, 20.098], [2.413, 6.913, 14.615], [9.404, 8.392, 13.213], [5.189, 4.715, 13.826], [3.223, 9.632, 12.593], [3.622, 3.64, 19.361], [9.919, 9.693, 15.902], [6.37, 1.192, 15.535], [1.12, 1.86, 15.704], [3.328, 1.314, 18.933], [7.541, 6.386, 16.263], [3.191, 5.189, 13.76], [7.083, 4.114, 17.828]]}, "run_times": ["melt and quench of 2 cells with the learned potential PET-MAD, 64 runs (166 atoms): 2,064 to 6,425 s each on 4 vCPUs (AMD EPYC, Intel Xeon).", "r²SCAN relaxation, 127 runs (166 atoms): 439 to 4,465 s each on 16 vCPUs (AMD EPYC, Intel Xeon).", "HSE06 single point, 4 runs (166 atoms): 802 to 1,595 s each on 16 vCPUs (AMD EPYC, Intel Xeon).", "r²SCAN relaxation, with no result as it passed its time limit: 21,604 s on 16 vCPUs (AMD EPYC)."]}